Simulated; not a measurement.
{"formula": "BaRh2Ga3", "space_group": "Cmcm", "property": "orbital make-up of the electronic states", "method": {"name": "r²SCAN, with Löwdin's projections of the states", "program": "our DFT code", "known_error": "In our tests on 61 crystals, our DFT code and VASP agreed within 0.05 eV on a centre and 1 point on a share nine times in ten, but another choice of orbitals often changes a share by 10 to 60% of itself, and typically moves a centre by 0.1 eV, or by 0.3 for an early metal's d and 0.7 for a metal's p."}, "notes": ["Our DFT code projects the states on free atoms' orbitals, made orthogonal by Löwdin's method, and our own script averages over energy, so counts and shares are approximate.", "A shell's centre is the mean energy of the middle 80% of its filled states, over all its element's atoms, and its marks are the means around their 10% and 90% points. Its count includes its share of the bonds, so a formally empty shell has one too.", "Energies are from the Fermi level, and states are counted down to −12 eV, or −17 for Ba 5p, Ga 4s and Ga 4p. A shell may have gaps between its marks, so its centre is a mean and needn't be a level. Weight in a distant band can pull a mark far out, and the centre too.", "Densities of states are of both spins, and are converged to about 5%, except beside narrow peaks and in dips. Those at the Fermi level are averaged over about 0.1 eV, so beside a steep edge they take in its tail.", "The rest of the states lies in shells that aren't named, such as most elements' outer s, or in no orbital, as between the atoms. Most metals' empty p shells aren't projected on, so their neighbours' counts and shares take in part of that weight.", "The empty d shell of Ba is projected on for the shares, and not for the counts.", "The d shell of Ba is wide enough to take in part of the neighbours' states, so its weight at the Fermi level can be too high.", "These states are calculated without spin–orbit coupling, which would split Ba 5p."], "values": {"filled_shells": {"Ba 5p": {"electrons_per_atom": 5.9, "centre_eV": -13.69, "lower_mark_eV": -14.2, "upper_mark_eV": -12.6}, "Rh 4d": {"electrons_per_atom": 8.4, "centre_eV": -2.55, "lower_mark_eV": -4.5, "upper_mark_eV": -1.1}, "Ga 4s": {"electrons_per_atom": 1.2, "centre_eV": -6.79, "lower_mark_eV": -8.8, "upper_mark_eV": -2.8}, "Ga 4p": {"electrons_per_atom": 2.2, "centre_eV": -3.14, "lower_mark_eV": -7.8, "upper_mark_eV": -0.5}}, "states_at_the_fermi_level_per_eV_per_atom": 0.39, "mean_states_per_eV_per_atom_in_ranges_from_the_fermi_level": {"−1.5 to 0 eV": 0.62, "−0.3 to 0 eV": 0.41, "0 to 0.3 eV": 0.38, "0 to 1.5 eV": 0.41}, "shares_at_the_fermi_level_percent": {"Ga 4p": 36, "Rh 4d": 36, "Ba 5d": 19, "Ga 4s": 4, "the rest": 6}, "states_at_the_fermi_level_per_eV_per_atom_of_its_element": {"Ba 5d": 0.44, "Rh 4d": 0.42, "Ga 4s": 0.029, "Ga 4p": 0.28}}, "structure": {"cell": {"a": 10.67, "b": 7.692, "c": 5.684}, "sites": [["Ba", "4c", 0, 0.151, 0.25], ["Rh", "8e", 0.3091, 0, 0], ["Ga", "4c", 0, 0.5787, 0.25], ["Ga", "8g", 0.1998, 0.7805, 0.25]], "relaxed_in": "r²SCAN", "starting_structure": "a calculated one from the Open Quantum Materials Database"}, "ground_state": {"method": "r²SCAN", "program": "our DFT code", "energy_above_hull_meV_per_atom": 0, "magnetic_order": "none"}, "notes_on_the_results": {"notes": ["Within 1.5 eV of the Fermi level the density of states, per eV and atom and averaged over about 0.1 eV, is highest (1.13) at −1.30 eV. It stays above half of that from −2.88 to −1.02 eV, which reaches beyond those 1.5 eV. Within 1.5 eV of the Fermi level it is lowest (0.33) at +0.95 eV."]}, "run_times": {"this_property": ["Our DFT code, r²SCAN single point with density of states, 2 runs (12 atoms, 6×6×6 k-mesh, 1,452-point k-mesh for the density of states): 26 to 34 s each on 16 vCPUs (AMD EPYC).", "Of these, the runs added for the analysis of the shells (methods run: r²SCAN) used 9.1 vCPU-minutes.", "Of these, the runs added for the analysis of the Fermi level (methods run: r²SCAN) used 6.9 vCPU-minutes.", "A calculation may also rest on runs that weren't added for it."]}}